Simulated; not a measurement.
{"formula": "In2HfI6", "space_group": "R-3", "property": "band gap", "method": {"name": "HSE06, without phonons or spin–orbit coupling, but for the values that name the coupling", "program": "dft", "known_error": "In our tests on 31 oxides and halides of Zn, Cd, Ga, In, Ge, Sn or Sb, HSE06's gap was nearly always narrower than the measured one, by 0.55 eV on average."}, "notes": ["The change that spin–orbit coupling makes to the gap is from HSE06 made self-consistent with it.", "Coordinates of k are in the reciprocal axes of the conventional cell."], "caution": "The crystal's structure or ground state is in some doubt; see the notes after the results.", "values": {"band_gap_eV": 2.47, "gap_type": "indirect", "valence_top_at": "zone-boundary point k = (0, 0, 1.5)", "conduction_bottom_at": "Γ", "least_direct_gap_eV": 2.57, "least_direct_gap_at": "zone-boundary point k = (0, 0.5, 1)", "band_gap_with_spin_orbit_eV": 2.36, "least_direct_gap_with_spin_orbit_eV": 2.49}, "structure": {"cell": {"a": 8.019, "c": 19.287}, "sites": [["In", "6c", 0, 0, 0.2969], ["Hf", "3a", 0, 0, 0], ["I", "18f", 0.0751, 0.3202, 0.0847]], "relaxed_in": "r²SCAN+rVV10", "starting_structure": "a calculated one, made by putting other elements into a structure from the Materials Project or the Crystallography Open Database and relaxing it with the learned potential PET-OMat"}, "ground_state": {"method": "r²SCAN+rVV10", "program": "dft", "energy_above_hull_meV_per_atom": 12, "band_gap_eV": 1.98, "band_gap_with_spin_orbit_eV": 1.87, "magnetic_order": "none"}, "notes_on_the_results": {"notes": ["The remaining notes are on the crystal's structure and ground state.", "The crystal's relaxation moved far from the starting structure.", "The crystal lies 12 meV per atom above another structure of this formula, one from OQMD in space group P2_1/c."]}, "run_times": {"this_property": ["HSE06 single point with band energies, 2 runs (9 atoms): 13 s (16 k-points, bands at 1 k-point) and 57 s (3×3×3 k-mesh, bands at 5 k-points) on 16 vCPUs (Intel Xeon).", "HSE06+SOC single point with band energies (9 atoms, 16 k-points, bands at 1 k-point): 68 s on 32 vCPUs (Intel Xeon).", "Together these used 55 vCPU-minutes."]}}